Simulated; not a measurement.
{"formula": "Li3Mg5GeBi3", "space_group": "R3m", "property": "Bader charges", "method": {"name": "r²SCAN+rVV10, with Bader's analysis of the density", "program": "our DFT code", "known_error": "In our tests on over 100 crystals, our DFT code's and VASP's mean charges of an element differed by 0.01 e in the median, and by about 0.3 e at most, in perchlorates, where our DFT code's match a calculation with all the electrons."}, "notes": ["A Bader charge is not an oxidation state: in a salt it's usually smaller, and in an alloy it also counts how the atoms share the space.", "Our own script averages the atoms' charges, and gives any maximum of the density on a bond between two like atoms of a non-metal or metalloid to those atoms.", "The values leave out spin–orbit coupling.", "The remaining notes are on the crystal's structure and ground state.", "The ground state's two gaps alone don't show whether spin–orbit coupling has inverted the bands.", "Without spin–orbit coupling, the gap in r²SCAN+rVV10 of a compound of Pb, Bi or Po can be far wider than the real one, as it is in PbTe and Bi₂Te₃.", "With spin–orbit coupling a gap in r²SCAN+rVV10 is usually too narrow, unless the bands are inverted, so it needn't be nearer the real one than the gap without."], "values": {"mean_charges_e": {"Li": 0.87, "Mg": 1.53, "Ge": -3.04, "Bi": -2.4}, "mean_basin_volumes_Å3": {"Li": 4.1, "Mg": 8.1, "Ge": 55.0, "Bi": 62.0}}, "structure": {"cell": {"a": 4.687, "c": 46.344}, "sites": [["Li", "3a", 0, 0, 0], ["Li", "3a", 0, 0, 0.2471], ["Li", "3a", 0, 0, 0.4951], ["Mg", "3a", 0, 0, 0.1171], ["Mg", "3a", 0, 0, 0.3727], ["Mg", "3a", 0, 0, 0.6221], ["Mg", "3a", 0, 0, 0.7424], ["Mg", "3a", 0, 0, 0.8708], ["Ge", "3a", 0, 0, 0.0587], ["Bi", "3a", 0, 0, 0.3099], ["Bi", "3a", 0, 0, 0.5585], ["Bi", "3a", 0, 0, 0.8074]], "relaxed_in": "r²SCAN+rVV10", "starting_structure": "a calculated one, made by putting other elements into a structure from the Materials Project or the Crystallography Open Database and relaxing it with the learned potential PET-OMat"}, "ground_state": {"method": "r²SCAN+rVV10", "program": "our DFT code", "energy_above_hull_meV_per_atom": 21, "magnetic_order": "none"}, "run_times": {"this_property": ["Our DFT code, r²SCAN+rVV10 single point with Bader charges (12 atoms, 128 k-points): 31 s on 4 vCPUs (Intel Xeon)."]}}